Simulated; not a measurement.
{"formula": "Ca2PdPt3Si4", "space_group": "P-4m2", "property": "relaxed structure and formation energy", "method": {"name": "r²SCAN", "program": "dft", "known_error": "On alloys and other crystals with few anions or none in our tests, it missed measured formation enthalpies by 0.05 eV per atom and volumes by 1.5% on average. Its competing phases and elements may have used one too. Put on one zero, their energies agreed within 0.13 meV per atom in nine of ten, but about one magnetic run in fifty ended in another state."}, "notes": ["A learned potential took the relaxation's first steps, and DFT finished it. No distortion of lower symmetry was looked for, except any that an order of spins or orbitals brings, so the crystal may be unstable against one.", "The values with spin–orbit coupling rest on a further run, with no atom moved. All the others leave it out.", "The hull is built from a list of measured and predicted phases of these elements, in the same method. Most of those were relaxed by a learned potential and then loosely by DFT, which in a few left the potential's cell as it was.", "In our tests the cohesive energies of 22 transition metals missed by 0.4 eV per atom on average, and a compound carries its elements' errors in proportion.", "The states at the Fermi level are averaged over about 0.1 eV.", "A label such as Pt1 counts that element's sites, in the structure's order.", "The formation energy is relative to fcc Ca, fcc Pd (ferromagnetic in r²SCAN, unlike the real metal; the moments lower that metal by about 10 meV per Pd atom), fcc Pt and diamond Si.", "Our list of phases has no other structure of this formula, so none was compared."], "values": {"formation_energy_eV_per_atom": -0.981, "energy_above_hull_meV_per_atom": 0, "cohesive_energy_eV_per_atom": 5.38, "band_gap_eV": 0.0, "states_at_fermi_level_per_eV_per_atom": 0.41, "unenhanced_sommerfeld_coefficient_mJ_per_K2_per_mol_of_atoms": 0.97, "density_g_per_cm3": 8.45, "volume_Å3_per_atom": 17.37, "magnetic_order": "none", "formation_energy_with_spin_orbit_eV_per_atom": -0.974, "band_gap_with_spin_orbit_eV": 0.0, "states_at_fermi_level_with_spin_orbit_per_eV_per_atom": 0.41, "dimensions_of_bonding": 3, "is_polar": false, "nearest_neighbours_Å": {"Pt–Si": 2.41, "Pd–Si": 2.46, "Ca–Pt": 3.19}, "neighbours": {"Ca": "6 Pt (4 at 3.19 and 2 at 3.28 Å), 8 Si (4 at 3.20 and 4 at 3.21 Å) and 2 Pd at 3.28 Å [1 more Si at 3.81 Å]", "Pd": "4 Si at 2.46 Å, 4 Pt at 2.96 Å and 4 Ca at 3.28 Å", "Pt1": "4 Si at 2.46 Å, 4 Pd at 2.96 Å and 4 Ca at 3.28 Å", "Pt2": "5 Si (1 at 2.41 and 4 at 2.44 Å) and 4 Ca at 3.19 Å", "Si1 and Si2": "4 Pt at 2.44 Å, 4 Si at 2.96 Å and 4 Ca at 3.21 Å", "Si3": "3 Pt (1 at 2.41 and 2 at 2.46 Å), 2 Pd at 2.46 Å and 4 Ca at 3.20 Å [1 more Ca at 3.81 Å]"}, "shortest_distances_of_other_pairs_Å": {"Pt–Pt": 3.87}, "lowest_mixture_of_other_formulas": [{"formula": "CaPt2Si2", "space_group": "P4/nmm", "share_of_atoms": 0.75, "formation_energy_eV_per_atom": -1.013, "structure_is_by_analogy": true}, {"formula": "CaPd2Si2", "space_group": "I4/mmm", "share_of_atoms": 0.25, "formation_energy_eV_per_atom": -0.815, "structure_is_from": "the Materials Project"}], "energy_above_that_mixture_meV_per_atom": -17}, "structure": {"cell": {"a": 4.187, "c": 9.908}, "sites": [["Ca", "2g", 0, 0.5, 0.2542], ["Pd", "1a", 0, 0, 0], ["Pt", "1b", 0.5, 0.5, 0], ["Pt", "2g", 0, 0.5, 0.6261], ["Si", "1c", 0.5, 0.5, 0.5], ["Si", "1d", 0, 0, 0.5], ["Si", "2g", 0, 0.5, 0.8693]], "relaxed_in": "r²SCAN", "before_relaxation": {"source": "a calculated one from the Alexandria database", "space_group": "P-4m2", "cell": {"a": 4.211, "c": 9.988}, "sites": [["Ca", "2g", 0, 0.5, 0.2544], ["Pd", "1a", 0, 0, 0], ["Pt", "1b", 0.5, 0.5, 0], ["Pt", "2g", 0, 0.5, 0.6267], ["Si", "1c", 0.5, 0.5, 0.5], ["Si", "1d", 0, 0, 0.5], ["Si", "2g", 0, 0.5, 0.8698]]}}, "notes_on_the_results": {"notes": ["The relaxed crystal is itself among the listed phases, one from Alexandria.", "No lower state came from starting with parallel spins."]}, "run_times": {"relaxation_and_ground_state": ["The learned potential PET-MAD, first guess at the structure, which DFT may not use (10 atoms): 12 s on 4 vCPUs (Intel Xeon).", "r²SCAN single point, 5 runs (10 atoms): from 11 s (196 k-points, light settings) to 28 s (576 k-points) on 4 vCPUs (AMD EPYC), summing to 95 s.", "r²SCAN relaxation (10 atoms, 256 k-points, 6 steps): 12 s on 16 vCPUs (AMD EPYC).", "r²SCAN single point with band energies (10 atoms, 256 k-points, bands at 144 k-points): 15 s on 16 vCPUs (AMD EPYC).", "r²SCAN single point with density of states (10 atoms, 147 k-points, 1,176-point k-mesh for the density of states): 17 s on 4 vCPUs (AMD EPYC).", "r²SCAN+SOC single point with density of states (10 atoms, 147 k-points, 1,176-point k-mesh for the density of states): 39 s on 16 vCPUs (AMD EPYC).", "Together these used 26 vCPU-minutes."]}}